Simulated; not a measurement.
{"series": "Pt adatoms at a B step (with a triangular microfacet) of metals' close-packed faces", "what_changes": "the substrate's metal", "about": "These values are gathered from the members' own records, and the series may have further members that aren't given here. A pair of members is compared in the methods that have both. The methods disagree on it if two put it in opposite orders, each by more than any stated margin, and it's otherwise too close to tell if one is within that margin. Signs are counted likewise. A percentage is null where the mean size is within the margin. Agreement between methods doesn't show that they're right.", "quantities": [{"quantity": "barrier for hopping along the step's foot, in eV", "methods_and_checks": ["Plane-wave PAW in the DFT code. Sites and paths were searched on a learned potential that was corrected to each member's first method, and were converged in every semilocal one, while any hybrid's values are single points. The steps lie only four to six rows apart, and wider terraces weren't tried. That, the slab's thinness and its k-mesh can each move a small value by a large part of itself. A barrier for hopping is the highest saddle on the lowest route that was found from the adatom's lowest site to a copy of it, less that site's energy. Against 5 measured barriers along steps, r²SCAN+rVV10's median error is 35% (0.27 eV), and against 10 measured Ehrlich–Schwoebel barriers it is 0.15 eV (120% of their mean size), with 0.68 eV the worst. PBEsol's are 39% and 136%, and RPBE's 30% and 98%. Always guessing the median measured value would err by 18% and 0.05 eV (44%), so both miss our marks. It was noticed afterwards that one measured descent probably counts from a trap at the step's brink. Counted so, r²SCAN+rVV10's median error falls to 0.10 eV (85%), which still misses. Real steps have kinks, at which descent can be easier."], "members": [{"member": "Mg(0001)", "note": "Its own record lists a doubt, and the adatom is only metastable on the surface.", "r²SCAN+rVV10": 0.47, "PBEsol": 0.512, "RPBE": 0.423}, {"member": "Al(111)", "note": "Its own record lists a doubt, and the adatom is only metastable on the surface.", "r²SCAN+rVV10": 0.57, "PBEsol": 0.504, "RPBE": 0.517}, {"member": "Ti(0001)", "note": "Its own record lists a doubt.", "PBEsol": 0.046, "RPBE": 0.16}, {"member": "Co(0001)", "note": "Its own record lists a doubt, and the adatom is only metastable on the surface.", "RPBE": 0.48, "r²SCAN+rVV10": 0.433}, {"member": "fcc Co(111)", "RPBE": 0.381, "r²SCAN+rVV10": 0.29}, {"member": "Ni(111)", "note": "Its own record lists a doubt, and the adatom is only metastable on the surface.", "RPBE": 0.552, "r²SCAN+rVV10": 0.694}, {"member": "Cu(111)", "note": "Its own record lists a doubt, and the adatom is only metastable on the surface.", "r²SCAN+rVV10": 0.547, "PBEsol": 0.55, "RPBE": 0.481}, {"member": "Zr(0001)", "note": "Its own record lists a doubt.", "PBEsol": 0.126, "r²SCAN+rVV10": 0.168, "RPBE": 0.128}, {"member": "Ru(0001)", "note": "Its own record lists a doubt.", "PBEsol": 0.73, "r²SCAN+rVV10": 0.702, "RPBE": 0.614}, {"member": "Rh(111)", "note": "Its own record lists a doubt.", "PBEsol": 0.837, "r²SCAN+rVV10": 0.802, "RPBE": 0.708}, {"member": "Pd(111)", "note": "Its own record lists a doubt, and the adatom is only metastable on the surface.", "PBEsol": 0.712, "r²SCAN+rVV10": 0.654, "RPBE": 0.563}, {"member": "Ag(111)", "note": "Its own record lists a doubt, and the adatom is only metastable on the surface.", "r²SCAN+rVV10": 0.541, "PBEsol": 0.568, "RPBE": 0.446}, {"member": "Hf(0001)", "note": "Its own record lists a doubt.", "PBEsol": 0.193, "r²SCAN+rVV10": 0.267, "RPBE": 0.211}, {"member": "Os(0001)", "r²SCAN+rVV10": 0.747, "PBEsol": 0.788, "RPBE": 0.653}, {"member": "Ir(111)", "note": "Its own record lists a doubt.", "r²SCAN+rVV10": 0.91, "PBEsol": 0.945, "RPBE": 0.765}, {"member": "Pt(111)", "note": "Its own record lists a doubt.", "PBEsol": 0.768, "r²SCAN+rVV10": 0.753, "RPBE": 0.613}, {"member": "Au(111)", "note": "Its own record lists a doubt, and the adatom is only metastable on the surface.", "r²SCAN+rVV10": 0.641, "PBEsol": 0.66, "RPBE": 0.507}]}, {"quantity": "Ehrlich–Schwoebel barrier, by a hop, in eV", "methods_and_checks": ["Plane-wave PAW in the DFT code. Sites and paths were searched on a learned potential that was corrected to each member's first method, and were converged in every semilocal one, while any hybrid's values are single points. The steps lie only four to six rows apart, and wider terraces weren't tried. That, the slab's thinness and its k-mesh can each move a small value by a large part of itself. An Ehrlich–Schwoebel barrier is the descent's saddle less that of the terrace's hop. Against 5 measured barriers along steps, r²SCAN+rVV10's median error is 35% (0.27 eV), and against 10 measured Ehrlich–Schwoebel barriers it is 0.15 eV (120% of their mean size), with 0.68 eV the worst. PBEsol's are 39% and 136%, and RPBE's 30% and 98%. Always guessing the median measured value would err by 18% and 0.05 eV (44%), so both miss our marks. It was noticed afterwards that one measured descent probably counts from a trap at the step's brink. Counted so, r²SCAN+rVV10's median error falls to 0.10 eV (85%), which still misses. Real steps have kinks, at which descent can be easier."], "members": [{"member": "Mg(0001)", "note": "Its own record lists a doubt, and the adatom is only metastable on the surface.", "r²SCAN+rVV10": 0.526, "PBEsol": 0.462, "RPBE": 0.443}, {"member": "Al(111)", "note": "Its own record lists a doubt, and the adatom is only metastable on the surface.", "r²SCAN+rVV10": 0.625, "PBEsol": 0.521, "RPBE": 0.422}, {"member": "Ti(0001)", "note": "Its own record lists a doubt.", "PBEsol": 1.353, "RPBE": 1.028}, {"member": "Co(0001)", "note": "Its own record lists a doubt, and the adatom is only metastable on the surface.", "RPBE": 0.325, "r²SCAN+rVV10": 0.513}, {"member": "fcc Co(111)", "RPBE": 0.343, "r²SCAN+rVV10": 0.446}, {"member": "Ni(111)", "note": "Its own record lists a doubt, and the adatom is only metastable on the surface.", "RPBE": 0.499, "r²SCAN+rVV10": 0.638}, {"member": "Cu(111)", "note": "Its own record lists a doubt, and the adatom is only metastable on the surface.", "r²SCAN+rVV10": 0.832, "PBEsol": 0.811, "RPBE": 0.64}, {"member": "Zr(0001)", "note": "Its own record lists a doubt.", "PBEsol": 1.241, "r²SCAN+rVV10": 1.144, "RPBE": 1.027}, {"member": "Ru(0001)", "note": "Its own record lists a doubt.", "PBEsol": 0.151, "r²SCAN+rVV10": 0.128, "RPBE": 0.061}, {"member": "Rh(111)", "note": "Its own record lists a doubt.", "PBEsol": 0.339, "r²SCAN+rVV10": 0.356, "RPBE": 0.23}, {"member": "Pd(111)", "note": "Its own record lists a doubt, and the adatom is only metastable on the surface.", "PBEsol": 0.63, "r²SCAN+rVV10": 0.582, "RPBE": 0.409}, {"member": "Ag(111)", "note": "Its own record lists a doubt, and the adatom is only metastable on the surface.", "r²SCAN+rVV10": 0.792, "PBEsol": 0.742, "RPBE": 0.587}, {"member": "Hf(0001)", "note": "Its own record lists a doubt.", "PBEsol": 1.197, "r²SCAN+rVV10": 1.139, "RPBE": 0.962}, {"member": "Os(0001)", "r²SCAN+rVV10": -0.202, "PBEsol": -0.178, "RPBE": -0.205}, {"member": "Ir(111)", "note": "Its own record lists a doubt.", "r²SCAN+rVV10": -0.039, "PBEsol": -0.07, "RPBE": -0.105}, {"member": "Pt(111)", "note": "Its own record lists a doubt.", "PBEsol": 0.161, "r²SCAN+rVV10": 0.222, "RPBE": 0.071}, {"member": "Au(111)", "note": "Its own record lists a doubt, and the adatom is only metastable on the surface.", "r²SCAN+rVV10": 0.439, "PBEsol": 0.402, "RPBE": 0.299}], "agreement": {"margin": 0.02, "r²SCAN+rVV10 against RPBE": {"on_each_member's_sign": {"agree": 16, "disagree": 0}, "on_each_pair's_order": {"agree": 111, "disagree": 2, "too_close_to_tell": 7}, "mean_difference": 0.133, "mean_absolute_difference_as_percent_of_the_mean_size": 32.2, "mean_absolute_difference_in_changes_between_members_as_percent_of_their_mean_size": 17.3}, "PBEsol against RPBE": {"on_each_member's_sign": {"agree": 14, "disagree": 0}, "on_each_pair's_order": {"agree": 86, "disagree": 2, "too_close_to_tell": 3}, "mean_difference": 0.135, "mean_absolute_difference_as_percent_of_the_mean_size": 29.2, "mean_absolute_difference_in_changes_between_members_as_percent_of_their_mean_size": 21.9}}}, {"quantity": "energy at the step's foot, from the terrace, in eV", "methods_and_checks": ["Plane-wave PAW in the DFT code. Sites and paths were searched on a learned potential that was corrected to each member's first method, and were converged in every semilocal one, while any hybrid's values are single points. The steps lie only four to six rows apart, and wider terraces weren't tried. That, the slab's thinness and its k-mesh can each move a small value by a large part of itself. It is negative where the step's foot binds the adatom more strongly than the terrace does. It wasn't checked against measurements."], "members": [{"member": "Mg(0001)", "note": "Its own record lists a doubt, and the adatom is only metastable on the surface.", "r²SCAN+rVV10": -1.135, "PBEsol": -1.133, "RPBE": -0.899}, {"member": "Al(111)", "note": "Its own record lists a doubt, and the adatom is only metastable on the surface.", "r²SCAN+rVV10": -1.191, "PBEsol": -1.175, "RPBE": -0.95}, {"member": "Ti(0001)", "note": "Its own record lists a doubt.", "PBEsol": -0.279, "RPBE": -0.236}, {"member": "Co(0001)", "note": "Its own record lists a doubt, and the adatom is only metastable on the surface.", "RPBE": -0.749, "r²SCAN+rVV10": -1.01}, {"member": "fcc Co(111)", "RPBE": -0.662, "r²SCAN+rVV10": -0.95}, {"member": "Ni(111)", "note": "Its own record lists a doubt, and the adatom is only metastable on the surface.", "RPBE": -0.854, "r²SCAN+rVV10": -1.234}, {"member": "Cu(111)", "note": "Its own record lists a doubt, and the adatom is only metastable on the surface.", "r²SCAN+rVV10": -1.106, "RPBE": -0.843}, {"member": "Zr(0001)", "note": "Its own record lists a doubt.", "PBEsol": -0.358, "r²SCAN+rVV10": -0.466, "RPBE": -0.189}, {"member": "Ru(0001)", "note": "Its own record lists a doubt.", "PBEsol": -0.85, "r²SCAN+rVV10": -0.796, "RPBE": -0.602}, {"member": "Rh(111)", "note": "Its own record lists a doubt.", "PBEsol": -1.059, "r²SCAN+rVV10": -1.013, "RPBE": -0.765}, {"member": "Pd(111)", "note": "Its own record lists a doubt, and the adatom is only metastable on the surface.", "PBEsol": -1.06, "r²SCAN+rVV10": -1.023, "RPBE": -0.795}, {"member": "Ag(111)", "note": "Its own record lists a doubt, and the adatom is only metastable on the surface.", "r²SCAN+rVV10": -1.0, "PBEsol": -1.0, "RPBE": -0.717}, {"member": "Hf(0001)", "note": "Its own record lists a doubt.", "PBEsol": -0.418, "r²SCAN+rVV10": -0.512, "RPBE": -0.221}, {"member": "Os(0001)", "r²SCAN+rVV10": -0.763, "PBEsol": -0.831, "RPBE": -0.57}, {"member": "Ir(111)", "note": "Its own record lists a doubt.", "r²SCAN+rVV10": -0.969, "PBEsol": -1.033, "RPBE": -0.716}, {"member": "Pt(111)", "note": "Its own record lists a doubt.", "PBEsol": -0.984, "r²SCAN+rVV10": -0.94, "RPBE": -0.665}, {"member": "Au(111)", "note": "Its own record lists a doubt, and the adatom is only metastable on the surface.", "r²SCAN+rVV10": -1.09, "PBEsol": -1.062, "RPBE": -0.754}], "agreement": {"margin": 0.02, "r²SCAN+rVV10 against RPBE": {"on_each_member's_sign": {"agree": 16, "disagree": 0}, "on_each_pair's_order": {"agree": 105, "disagree": 3, "too_close_to_tell": 12}, "mean_difference": -0.265, "mean_absolute_difference_as_percent_of_the_mean_size": 38.8, "mean_absolute_difference_in_changes_between_members_as_percent_of_their_mean_size": 23.3}, "PBEsol against RPBE": {"on_each_member's_sign": {"agree": 13, "disagree": 0}, "on_each_pair's_order": {"agree": 70, "disagree": 1, "too_close_to_tell": 7}, "mean_difference": -0.243, "mean_absolute_difference_as_percent_of_the_mean_size": 39.2, "mean_absolute_difference_in_changes_between_members_as_percent_of_their_mean_size": 28.4}}}, {"quantity": "adsorption energy at the step's foot, in eV", "methods_and_checks": ["Plane-wave PAW in the DFT code. Sites and paths were searched on a learned potential that was corrected to each member's first method, and were converged in every semilocal one, while any hybrid's values are single points. The steps lie only four to six rows apart, and wider terraces weren't tried. That, the slab's thinness and its k-mesh can each move a small value by a large part of itself. An adsorption energy is from the clean slab and the free atom, and is negative where the atom binds. Against 26 measured adsorption energies of metal atoms, nearly all on metals, r²SCAN+rVV10's median error is 26% (0.53 eV; always guessing the measured median gives 15%), and it binds too strongly in 21. That misses our mark of 10%."], "members": [{"member": "Mg(0001)", "note": "Its own record lists a doubt, and the adatom is only metastable on the surface.", "r²SCAN+rVV10": -6.856, "PBEsol": -7.17, "RPBE": -5.926}, {"member": "Al(111)", "note": "Its own record lists a doubt, and the adatom is only metastable on the surface.", "r²SCAN+rVV10": -7.593, "PBEsol": -7.925, "RPBE": -6.55}, {"member": "Ti(0001)", "note": "Its own record lists a doubt.", "PBEsol": -8.2, "r²SCAN+rVV10": -7.913, "RPBE": -6.831}, {"member": "Co(0001)", "note": "Its own record lists a doubt, and the adatom is only metastable on the surface.", "RPBE": -5.165, "r²SCAN+rVV10": -6.396}, {"member": "fcc Co(111)", "RPBE": -5.091, "r²SCAN+rVV10": -6.368}, {"member": "Ni(111)", "note": "Its own record lists a doubt, and the adatom is only metastable on the surface.", "RPBE": -4.887, "r²SCAN+rVV10": -6.174}, {"member": "Cu(111)", "note": "Its own record lists a doubt, and the adatom is only metastable on the surface.", "r²SCAN+rVV10": -5.875, "PBEsol": -6.057, "RPBE": -4.701}, {"member": "Zr(0001)", "note": "Its own record lists a doubt.", "PBEsol": -8.178, "r²SCAN+rVV10": -8.019, "RPBE": -6.89}, {"member": "Ru(0001)", "note": "Its own record lists a doubt.", "PBEsol": -6.666, "r²SCAN+rVV10": -6.357, "RPBE": -5.23}, {"member": "Rh(111)", "note": "Its own record lists a doubt.", "PBEsol": -6.234, "r²SCAN+rVV10": -5.953, "RPBE": -4.77}, {"member": "Pd(111)", "note": "Its own record lists a doubt, and the adatom is only metastable on the surface.", "PBEsol": -5.645, "r²SCAN+rVV10": -5.344, "RPBE": -4.178}, {"member": "Ag(111)", "note": "Its own record lists a doubt, and the adatom is only metastable on the surface.", "r²SCAN+rVV10": -5.116, "PBEsol": -5.292, "RPBE": -3.97}, {"member": "Hf(0001)", "note": "Its own record lists a doubt.", "PBEsol": -8.428, "r²SCAN+rVV10": -8.297, "RPBE": -7.111}, {"member": "Os(0001)", "r²SCAN+rVV10": -6.498, "PBEsol": -6.806, "RPBE": -5.359}, {"member": "Ir(111)", "note": "Its own record lists a doubt.", "r²SCAN+rVV10": -6.157, "PBEsol": -6.435, "RPBE": -4.959}, {"member": "Pt(111)", "note": "Its own record lists a doubt.", "PBEsol": -5.833, "r²SCAN+rVV10": -5.567, "RPBE": -4.355}, {"member": "Au(111)", "note": "Its own record lists a doubt, and the adatom is only metastable on the surface.", "r²SCAN+rVV10": -5.047, "PBEsol": -5.274, "RPBE": -3.871}], "agreement": {"margin": 0.02, "all methods": {"on_each_member's_sign": {"agree": 17, "disagree": 0}, "on_each_pair's_order": {"agree": 131, "disagree": 2, "too_close_to_tell": 3}}, "RPBE against r²SCAN+rVV10": {"on_each_member's_sign": {"agree": 17, "disagree": 0}, "on_each_pair's_order": {"agree": 133, "disagree": 1, "too_close_to_tell": 2}, "mean_difference": 1.16, "mean_absolute_difference_as_percent_of_the_mean_size": 18.0, "mean_absolute_difference_in_changes_between_members_as_percent_of_their_mean_size": 8.1}, "PBEsol against r²SCAN+rVV10": {"on_each_member's_sign": {"agree": 14, "disagree": 0}, "on_each_pair's_order": {"agree": 89, "disagree": 1, "too_close_to_tell": 1}, "mean_difference": -0.254, "mean_absolute_difference_as_percent_of_the_mean_size": 3.9, "mean_absolute_difference_in_changes_between_members_as_percent_of_their_mean_size": 5.8}}}, {"quantity": "Ehrlich–Schwoebel barrier, by exchange, in eV", "methods_and_checks": ["Plane-wave PAW in the DFT code. Sites and paths were searched on a learned potential that was corrected to each member's first method, and were converged in every semilocal one, while any hybrid's values are single points. The steps lie only four to six rows apart, and wider terraces weren't tried. That, the slab's thinness and its k-mesh can each move a small value by a large part of itself. An Ehrlich–Schwoebel barrier is the descent's saddle less that of the terrace's hop. Against 5 measured barriers along steps, r²SCAN+rVV10's median error is 35% (0.27 eV), and against 10 measured Ehrlich–Schwoebel barriers it is 0.15 eV (120% of their mean size), with 0.68 eV the worst. PBEsol's are 39% and 136%, and RPBE's 30% and 98%. Always guessing the median measured value would err by 18% and 0.05 eV (44%), so both miss our marks. It was noticed afterwards that one measured descent probably counts from a trap at the step's brink. Counted so, r²SCAN+rVV10's median error falls to 0.10 eV (85%), which still misses. Real steps have kinks, at which descent can be easier."], "members": [{"member": "Al(111)", "note": "Its own record lists a doubt, and the adatom is only metastable on the surface.", "r²SCAN+rVV10": -0.073, "PBEsol": -0.07, "RPBE": -0.089}, {"member": "Ti(0001)", "note": "Its own record lists a doubt.", "PBEsol": 0.125, "RPBE": 0.223}, {"member": "Co(0001)", "note": "Its own record lists a doubt, and the adatom is only metastable on the surface.", "RPBE": -0.095}, {"member": "fcc Co(111)", "RPBE": -0.156, "r²SCAN+rVV10": -0.262}, {"member": "Ni(111)", "note": "Its own record lists a doubt, and the adatom is only metastable on the surface.", "RPBE": -0.03, "r²SCAN+rVV10": -0.099}, {"member": "Cu(111)", "note": "Its own record lists a doubt, and the adatom is only metastable on the surface.", "r²SCAN+rVV10": -0.144, "PBEsol": -0.153, "RPBE": -0.133}, {"member": "Zr(0001)", "note": "Its own record lists a doubt.", "PBEsol": 0.088, "r²SCAN+rVV10": 0.109, "RPBE": 0.245}, {"member": "Ru(0001)", "note": "Its own record lists a doubt.", "PBEsol": 0.612, "r²SCAN+rVV10": 0.465, "RPBE": 0.615}, {"member": "Rh(111)", "note": "Its own record lists a doubt.", "PBEsol": 0.237, "r²SCAN+rVV10": 0.189, "RPBE": 0.256}, {"member": "Pd(111)", "note": "Its own record lists a doubt, and the adatom is only metastable on the surface.", "PBEsol": 0.004, "r²SCAN+rVV10": 0.003, "RPBE": 0.0}, {"member": "Ag(111)", "note": "Its own record lists a doubt, and the adatom is only metastable on the surface.", "r²SCAN+rVV10": -0.079, "PBEsol": -0.114, "RPBE": -0.12}, {"member": "Hf(0001)", "note": "Its own record lists a doubt.", "PBEsol": 0.319, "r²SCAN+rVV10": 0.34, "RPBE": 0.47}, {"member": "Ir(111)", "note": "Its own record lists a doubt.", "r²SCAN+rVV10": 0.506, "PBEsol": 0.504, "RPBE": 0.555}, {"member": "Pt(111)", "note": "Its own record lists a doubt.", "PBEsol": 0.199, "r²SCAN+rVV10": 0.175, "RPBE": 0.224}, {"member": "Au(111)", "note": "Its own record lists a doubt, and the adatom is only metastable on the surface.", "r²SCAN+rVV10": -0.166, "PBEsol": -0.13, "RPBE": -0.155}], "agreement": {"margin": 0.02, "r²SCAN+rVV10 against RPBE": {"on_each_member's_sign": {"agree": 12, "disagree": 0, "too_close_to_tell": 1}, "on_each_pair's_order": {"agree": 69, "disagree": 3, "too_close_to_tell": 6}, "mean_difference": -0.0552, "mean_absolute_difference_as_percent_of_the_mean_size": 27.5, "mean_absolute_difference_in_changes_between_members_as_percent_of_their_mean_size": 22.6}, "PBEsol against RPBE": {"on_each_member's_sign": {"agree": 11, "disagree": 0, "too_close_to_tell": 1}, "on_each_pair's_order": {"agree": 59, "disagree": 3, "too_close_to_tell": 4}, "mean_difference": -0.0392, "mean_absolute_difference_as_percent_of_the_mean_size": 18.7, "mean_absolute_difference_in_changes_between_members_as_percent_of_their_mean_size": 21.7}}}]}